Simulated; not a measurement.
{"series": "Binding of L, with a charge of −1, to give Hg(II) with 2 × L, at a net charge of 0", "what_changes": "the ligand L", "about": "These values are gathered from the members' own records, and the series may have further members that aren't given here. A pair of members is compared in the methods that have both. The methods disagree on it if two put it in opposite orders, each by more than any stated margin, and it's otherwise too close to tell if one is within that margin. Signs are counted likewise. A percentage is null where the mean size is within the margin. Agreement between methods doesn't show that they're right.", "quantities": [{"quantity": "log₁₀ K of binding, with 12 outer waters", "methods_and_checks": ["Single points in def2-TZVPD and SMD water, with any CCSD(T) in a local approximation (DLPNO) and near its basis limit, on B3LYP-D4's structures and vibrations of the lowest forms that a learned potential proposed, at 25 °C. Any CCSD(T) has ωB97M-V's outer waters. All methods share their arrangements, which scatter by about 6 kJ/mol a solute, so small differences between members may be chance. Against 553 binding constants that were measured, or follow from measured constants, ωB97M-V's values with 12 outer waters were 2.5 powers of ten off on average (50% of their mean size), with a mean error of +1.8. The other methods' average misses were: PBE0-D3(BJ) 3.3, r²SCAN-D4 2.9, CCSD(T) 2.5 (on 131). Between like-charged cases that differ only in the ion or the ligand, the 2741 changes were off by 67% of their measured mean size, and 92% of the 1754 of a power of ten or more had the right sign. Within one oxidation state, the 2708 changes were off by 67% of their measured mean size, and 92% of the 1736 of a power of ten or more had the right sign. The check of ωB97M-V, whose marks were 2 powers of ten, 50% and 85%, was missed."], "members": [{"member": "5-aminotetrazolate, as CH₂N₅⁻", "note": "[Hg(CH₃N₅)(OH)(H₂O)₂]⁺ + CH₂N₅⁻ ⇌ [Hg(CH₂N₅)₂(H₂O)₃].", "ωB97M-V": 9.8, "PBE0-D3(BJ)": 8.7, "r²SCAN-D4": 7.8}, {"member": "acetate, as C₂H₃O₂⁻", "note": "[Hg(C₂H₃O₂)(H₂O)₃]⁺ + C₂H₃O₂⁻ + H₂O ⇌ [Hg(C₂H₃O₂)₂(H₂O)₄]. Its record lists a doubt.", "ωB97M-V": 3.6, "PBE0-D3(BJ)": 2.9, "r²SCAN-D4": 3.7}, {"member": "glycinate, as C₂H₄NO₂⁻", "note": "[Hg(C₂H₅NO₂)(OH)(H₂O)]⁺ + C₂H₄NO₂⁻ ⇌ [Hg(C₂H₄NO₂)₂] + 2 H₂O.", "ωB97M-V": 9.5, "PBE0-D3(BJ)": 11.2, "r²SCAN-D4": 8.8}, {"member": "nitrate, as NO₃⁻", "note": "[Hg(NO₃)(H₂O)₅]⁺ + NO₃⁻ ⇌ [Hg(NO₃)₂(H₂O)₄] + H₂O.", "ωB97M-V": -2.2, "PBE0-D3(BJ)": -0.1, "r²SCAN-D4": -1.1, "CCSD(T)": -1.6}], "agreement": {"margin": 0.5, "all methods": {"on_each_member's_sign": {"agree": 3, "disagree": 0, "too_close_to_tell": 1}, "on_each_pair's_order": {"agree": 5, "disagree": 0, "too_close_to_tell": 1}}, "PBE0-D3(BJ) against ωB97M-V": {"on_each_member's_sign": {"agree": 3, "disagree": 0, "too_close_to_tell": 1}, "on_each_pair's_order": {"agree": 5, "disagree": 0, "too_close_to_tell": 1}, "mean_difference": 0.5, "mean_absolute_difference_as_percent_of_the_mean_size": 22.3, "mean_absolute_difference_in_changes_between_members_as_percent_of_their_mean_size": 28.6}, "r²SCAN-D4 against ωB97M-V": {"on_each_member's_sign": {"agree": 4, "disagree": 0}, "on_each_pair's_order": {"agree": 5, "disagree": 0, "too_close_to_tell": 1}, "mean_difference": -0.375, "mean_absolute_difference_as_percent_of_the_mean_size": 15.5, "mean_absolute_difference_in_changes_between_members_as_percent_of_their_mean_size": 24.1}}}, {"quantity": "log₁₀ K of binding, with no outer waters", "methods_and_checks": ["Single points in def2-TZVPD and SMD water, with any CCSD(T) in a local approximation (DLPNO) and near its basis limit, on B3LYP-D4's structures and vibrations of the lowest forms that a learned potential proposed, at 25 °C. Each species' form was chosen by ωB97M-V, allowing for outer waters, and so needn't be its lowest without them, or in another method. Against 553 binding constants that were measured, or follow from measured constants, ωB97M-V's values with no outer waters were 9.3 powers of ten off on average (185% of their mean size), with a mean error of +9.3. The other methods' average misses were: PBE0-D3(BJ) 10.0, r²SCAN-D4 10.1, LC-ωPBE-D3(BJ) 10.4, CCSD(T) 9.1 (on 188). Between like-charged cases that differ only in the ion or the ligand, the 2741 changes were off by 121% of their measured mean size, and 93% of the 1754 of a power of ten or more had the right sign. Within one oxidation state, the 2708 changes were off by 120% of their measured mean size, and 93% of the 1736 of a power of ten or more had the right sign. The check of ωB97M-V, whose marks were 2 powers of ten, 50% and 85%, was missed."], "members": [{"member": "5-aminotetrazolate, as CH₂N₅⁻", "note": "[Hg(CH₃N₅)(OH)(H₂O)₂]⁺ + CH₂N₅⁻ ⇌ [Hg(CH₂N₅)₂(H₂O)₂] + H₂O.", "ωB97M-V": 10.0, "PBE0-D3(BJ)": 10.2, "r²SCAN-D4": 9.6, "LC-ωPBE-D3(BJ)": 10.0, "CCSD(T)": 10.3}, {"member": "acetate, as C₂H₃O₂⁻", "note": "[Hg(C₂H₃O₂)(H₂O)₃]⁺ + C₂H₃O₂⁻ ⇌ [Hg(C₂H₃O₂)₂(H₂O)₂] + H₂O. Its record lists a doubt.", "ωB97M-V": 10.4, "PBE0-D3(BJ)": 11.8, "r²SCAN-D4": 12.5, "LC-ωPBE-D3(BJ)": 11.0, "CCSD(T)": 12.2}, {"member": "glycinate, as C₂H₄NO₂⁻", "note": "[Hg(C₂H₅NO₂)(OH)]⁺ + C₂H₄NO₂⁻ + H₂O ⇌ [Hg(C₂H₄NO₂)₂(H₂O)₂].", "ωB97M-V": 11.2, "PBE0-D3(BJ)": 10.5, "r²SCAN-D4": 11.6, "LC-ωPBE-D3(BJ)": 10.6, "CCSD(T)": 8.8}, {"member": "nitrate, as NO₃⁻", "note": "[Hg(NO₃)(H₂O)₅]⁺ + NO₃⁻ ⇌ [Hg(NO₃)₂(H₂O)₄] + H₂O.", "ωB97M-V": 1.1, "PBE0-D3(BJ)": 0.7, "r²SCAN-D4": 1.8, "LC-ωPBE-D3(BJ)": 0.0, "CCSD(T)": 1.7}], "agreement": {"margin": 0.5, "all methods": {"on_each_member's_sign": {"agree": 3, "disagree": 0, "too_close_to_tell": 1}, "on_each_pair's_order": {"agree": 3, "disagree": 2, "too_close_to_tell": 1}}, "PBE0-D3(BJ) against ωB97M-V": {"on_each_member's_sign": {"agree": 4, "disagree": 0}, "on_each_pair's_order": {"agree": 3, "disagree": 1, "too_close_to_tell": 2}, "mean_difference": 0.125, "mean_absolute_difference_as_percent_of_the_mean_size": 8.3, "mean_absolute_difference_in_changes_between_members_as_percent_of_their_mean_size": 22.5}, "r²SCAN-D4 against ωB97M-V": {"on_each_member's_sign": {"agree": 4, "disagree": 0}, "on_each_pair's_order": {"agree": 4, "disagree": 1, "too_close_to_tell": 1}, "mean_difference": 0.7, "mean_absolute_difference_as_percent_of_the_mean_size": 11.0, "mean_absolute_difference_in_changes_between_members_as_percent_of_their_mean_size": 25.4}, "LC-ωPBE-D3(BJ) against ωB97M-V": {"on_each_member's_sign": {"agree": 3, "disagree": 0, "too_close_to_tell": 1}, "on_each_pair's_order": {"agree": 4, "disagree": 0, "too_close_to_tell": 2}, "mean_difference": -0.275, "mean_absolute_difference_as_percent_of_the_mean_size": 7.0, "mean_absolute_difference_in_changes_between_members_as_percent_of_their_mean_size": 18.6}, "CCSD(T) against ωB97M-V": {"on_each_member's_sign": {"agree": 4, "disagree": 0}, "on_each_pair's_order": {"agree": 3, "disagree": 2, "too_close_to_tell": 1}, "mean_difference": 0.075, "mean_absolute_difference_as_percent_of_the_mean_size": 15.6, "mean_absolute_difference_in_changes_between_members_as_percent_of_their_mean_size": 42.0}}}, {"quantity": "the product's shortest bond from the centre to that ligand, in Å", "methods_and_checks": ["B3LYP-D4 in C-PCM water, with no outer waters. Each species' form was chosen by ωB97M-V, allowing for outer waters, and so needn't be its lowest without them, or in another method."], "members": [{"member": "5-aminotetrazolate, as CH₂N₅⁻", "note": "In [Hg(CH₂N₅)₂(H₂O)₂].", "B3LYP-D4": 2.045}, {"member": "acetate, as C₂H₃O₂⁻", "note": "In [Hg(C₂H₃O₂)₂(H₂O)₂].", "B3LYP-D4": 2.081}, {"member": "glycinate, as C₂H₄NO₂⁻", "note": "In [Hg(C₂H₄NO₂)₂(H₂O)₂].", "B3LYP-D4": 2.173}, {"member": "nitrate, as NO₃⁻", "note": "In [Hg(NO₃)₂(H₂O)₄].", "B3LYP-D4": 2.454}]}]}